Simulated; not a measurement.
{"formula": "Ti4Ta2Nb5", "space_group": "P-1", "property": "Bader charges", "method": {"name": "r²SCAN, with Bader's analysis of the density", "program": "our DFT code", "known_error": "In our tests on over 100 crystals, our DFT code's and VASP's mean charges of an element differed by 0.01 e in the median, and by about 0.3 e at most, in perchlorates, where our DFT code's match a calculation with all the electrons."}, "notes": ["Sites are numbered by element in the order of the structure's list, and are given only where an element's atoms differ by 0.05 e or more.", "A Bader charge is not an oxidation state: in a salt it's usually smaller, and in an alloy it also counts how the atoms share the space.", "Our own script averages the atoms' charges, and gives any maximum of the density on a bond between two like atoms of a non-metal or metalloid to those atoms.", "Electrons between the atoms, as in an electride, count as an atom's unless the density has a maximum there.", "The values leave out spin–orbit coupling."], "caution": "The crystal's structure or ground state is in some doubt; see the notes after the results.", "values": {"mean_charges_e": {"Ti": 0.81, "Ta": -0.63, "Nb": -0.4}, "charges_of_unlike_sites_e": {"Nb1": -0.26, "Nb2": -0.43, "Nb3": -0.44}, "mean_basin_volumes_Å3": {"Ti": 12.8, "Ta": 21.4, "Nb": 20.2}}, "structure": {"cell": {"a": 2.821, "b": 7.182, "c": 9.747, "alpha": 92.26, "beta": 95.15, "gamma": 97.37}, "sites": [["Ti", "2i", 0.0924, 0.8131, 0.4562], ["Ti", "2i", 0.1998, 0.634, 0.9057], ["Ta", "2i", 0.3126, 0.4544, 0.3617], ["Nb", "1a", 0, 0, 0], ["Nb", "2i", 0.363, 0.2698, 0.8194], ["Nb", "2i", 0.4498, 0.09, 0.2735]], "relaxed_in": "r²SCAN", "starting_structure": "a calculated one from the Alexandria database"}, "ground_state": {"method": "r²SCAN", "program": "our DFT code", "energy_above_hull_meV_per_atom": 42, "magnetic_order": "ferromagnetic", "kind_of_order_is_decided_in_this_method": false}, "notes_on_the_results": {"notes": ["The remaining notes are on the crystal's structure and ground state.", "The magnetic order is undecided, since the lowest states are too close to rank with confidence. DFT often gives a metal weak moments that the real one lacks, so this one's may not be real."]}, "run_times": {"this_property": ["Our DFT code, r²SCAN single point with Bader charges (11 atoms, 512 k-points, spin-polarised): 1.8 min on 16 vCPUs (AMD EPYC)."]}}